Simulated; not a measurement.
{"property": "adsorption energy beyond DFT", "adsorbate": "aniline", "adsorbate_name": "aniline", "adsorbate_formula": "C6H7N", "surface": "bare W(110)", "series": ["Adsorption of ammonia and the primary amines, RNH2, on bare W(110), changing the group R", "Adsorption of substituted benzenes on bare W(110), changing the substituent", "Adsorption of aniline on the close-packed faces of bare metals, changing the metal", "Adsorption of aniline on the metals, nitrides and oxides that meet in selective deposition, changing the surface"], "definition": "The energy of the slab with one adsorbate, less those of the relaxed clean slab and the free adsorbate, so that a negative one means binding. It has no zero-point, thermal or spin–orbit term.", "slab": "The slab was cut from the bulk crystal, with 4 atomic layers. The lowest 2 are held at the bulk's places. Its cell has 64 W, and one adsorbate on one side, which is 0.88 per nm².", "structures": "A value beyond DFT is from single points on r²SCAN+rVV10's lattice and structures, and not at its own minimum. The structure with the adsorbate is the lowest found in which it stays whole, from poses that learned potentials proposed. 4 of its C are each bonded to 1 W of the surface; its N is bonded to 1 W of the surface; 2 of its C are each bonded to 2 W of the surface.", "methods": {"RPA": "Exact exchange and the RPA's correlation on PBEsol's orbitals, with PAW, cutoffs of 570 eV for the orbitals and 200 eV for the response, and the DFT code's own corrections for that cutoff and for the mesh. It takes the whole slab, without spin, in a cell 22 Å high, with a shifted 2×2 mesh, and the free adsorbate in a box. The slab has Fermi–Dirac smearing of 0.1 eV.", "the functionals": "Plane-wave PAW DFT, with a dipole correction and Gaussian smearing of 0.2 eV, extrapolated to none. r²SCAN+rVV10 relaxed the slabs at a cutoff of 570 eV with a Γ-centred 3×3 mesh. rev-vdW-DF2 and vdW-DF2 each relaxed the lowest structure and its references again, with no search of its own (so a looser form may be lower in it) and with the slab scaled to its own lattice, at 510 eV (570 for vdW-DF2). The free adsorbate is in a box, at Γ with 0.01 eV of smearing, relaxed from a conformer that the learned potential OrbMol chose. The DFT code's cutoffs are the middle of a smooth edge, and its single points have its search for lower electronic states. The slab's runs have no spin."}, "known_errors": {"beyond DFT": "This sort of face and adsorbate is unchecked against measurements. Against 16 measured energies of NH₃ and small organic molecules on Cu, Ag, Au and Pt, RPA erred by 0.12 eV (18%) on average, and missed our marks for changes between like cases; r²SCAN+rVV10 erred by 0.22 eV (31%) in the same cases. In tests of convergence alone, a finer mesh or a higher response cutoff moved the RPA by 0.01 eV (1%) on average.", "the functionals": "Against 16 measured energies of NH₃ and small organic molecules on Cu, Ag, Au and Pt, r²SCAN+rVV10 failed our check. It missed them by 0.22 eV on average (31% of their mean), always binding too strongly, and changes between like cases by 0.22 eV (42%). The other methods' errors in the energies were 11% in rev-vdW-DF2, 34% in vdW-DF2 and 55% in RPBE (4 cases). Against the RPA on its own structures, on Cu, Ru, Mo and TiN, r²SCAN+rVV10 bound molecules more strongly by 0.42 eV on average (44%, in 38 cases), and atoms and radicals by 0.45 eV (12%, in 17). rev-vdW-DF2 did so by 21% and 13%. In 70 random cases, two searches that were at least as thorough as this one differed by over 0.05 eV in five (by up to 1.2 eV, or about 50%), and in a sixth only one of them found a minimum with the molecule whole. So a lower structure is missed in a few per cent or more. In 25 cases, 1.3 to 2 times the area moved the energy by 0.02 eV on average (1%), and 0.19 at most. On ten metallic faces two more held layers moved CO's and O's energies by 0.06 eV on average (2%), and by 0.13 at most."}, "doubts": ["Some of these results are doubtful; see the notes after them."], "adsorption_energy_eV": {"RPA": -3.18, "r²SCAN+rVV10": -3.68, "rev-vdW-DF2": -3.24, "vdW-DF2": -1.18}, "agreement": "All the methods agree on the sign.", "structure": {"about": "In Å, from the slab's nearest atom, with z along the outward normal.", "cell_ang": [[10.951, 0.0, 0.0], [-3.65, 10.325, 0.0], [0.0, 0.0, 28.0]], "adsorbate": ["N 2.27 -0.29 2.25", "C 0.98 -0.91 2.09", "C 0.90 -2.36 2.22", "C -0.44 -2.95 2.18", "C -1.63 -2.15 2.19", "C -1.47 -0.72 1.91", "C -0.18 -0.07 2.18", "H 2.21 0.60 2.73", "H 2.94 -0.89 2.73", "H 1.66 -2.87 2.81", "H -0.51 -3.97 2.55", "H -2.49 -2.49 2.78", "H -2.34 -0.10 2.20", "H -0.14 0.87 2.72"], "nearest_atoms_of_the_slab": ["W 0.00 0.00 0.00", "W 0.97 -2.64 0.05", "W -1.79 -2.61 0.05", "W 2.77 -0.03 0.04", "W -2.74 0.02 -0.04", "W -0.88 -5.19 -0.07", "W -0.88 2.58 -0.06", "W 3.71 -2.62 -0.07", "W 1.86 2.58 -0.08", "W -4.54 -2.60 -0.05", "W -3.61 2.56 -0.05", "W 1.87 -5.21 -0.07", "W -5.44 -0.02 -0.05"]}, "notes_on_the_results": {"doubts": ["The RPA's value includes a correction of +0.40 eV for its mesh, which may be too coarse."]}, "run_times": ["the RPA on PBEsol's orbitals, in the DFT code, 3 runs (14 to 78 atoms): 38 to 202 s each on one H200."]}